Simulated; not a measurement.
{"formula": "PbLuCuS3", "space_group": "Cmcm", "property": "Bader charges", "method": {"name": "r²SCAN, with Bader's analysis of the density", "program": "our DFT code", "known_error": "In our tests on over 100 crystals, our DFT code's and VASP's mean charges of an element differed by 0.01 e in the median, and by about 0.3 e at most, in perchlorates, where our DFT code's match a calculation with all the electrons."}, "notes": ["A Bader charge is not an oxidation state: in a salt it's usually smaller, and in an alloy it also counts how the atoms share the space.", "Our own script averages the atoms' charges, and gives any maximum of the density on a bond between two like atoms of a non-metal or metalloid to those atoms.", "The values leave out spin–orbit coupling.", "The remaining notes are on the crystal's structure and ground state.", "r²SCAN puts Cu's and Ag's filled d levels too high, so such a compound's gap is typically 0.6 to 1.1 eV too narrow, and can close.", "With spin–orbit coupling a gap in r²SCAN is usually too narrow, so it needn't be nearer the real one than the gap without."], "structure": {"cell": {"a": 3.87, "b": 12.977, "c": 10.029}, "sites": [["Pb", "4c", 0, 0.2484, 0.25], ["Lu", "4a", 0, 0, 0], ["Cu", "4c", 0, 0.5312, 0.25], ["S", "4c", 0, 0.9256, 0.25], ["S", "8f", 0, 0.3647, 0.5638]], "relaxed_in": "r²SCAN", "starting_structure": "a calculated one from the Open Quantum Materials Database"}, "values": {"mean_charges_e": {"Pb": 1.17, "Lu": 1.96, "Cu": 0.41, "S": -1.18}, "mean_basin_volumes_Å3": {"Pb": 23.3, "Lu": 13.4, "Cu": 12.6, "S": 25.5}}, "ground_state": {"method": "r²SCAN", "program": "our DFT code", "energy_above_hull_meV_per_atom": 0, "magnetic_order": "none"}, "run_times": {"this_property": ["Our DFT code, r²SCAN single point with Bader charges (12 atoms, 160 k-points): 25 s on 4 vCPUs (AMD EPYC)."]}}